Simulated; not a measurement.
{"formula": "Ca3SiO5", "space_group": "R3m", "property": "surface energy and band edges", "of": {"face": "(0 1 -1 2)", "terminations": ["O, with O at 0.47 Å and 2 O at 0.75 Å beneath it as cut", "3 O, with Ca at 0.76 Å beneath it as cut"]}, "method": {"name": "r²SCAN on a slab, with HSE06 for the band edges that are marked so", "program": "dft", "known_error": "We haven't tested such a face's values against measurement."}, "notes": ["The cut breaks 21.1 Ca–O (2.34 to 2.46 Å) bonds per nm², for the two new faces together.", "The slab's two sides differ, so its energy and stress are their means, and any pair of numbers is in the order of the terminations.", "The slab is bare and stoichiometric. A learned potential (PET-OMat) chose its cut and starting positions, from which r²SCAN relaxed it, with its middle held. A reconstruction may have been missed.", "The remaining notes are on the crystal's structure and ground state.", "The gap in r²SCAN is typically 20 to 30% too narrow, by our tests."], "caution": "Some of these results are doubtful; see the notes after them.", "values": {"mean_surface_energy_J_per_m2": 1.26, "ionisation_energy_eV": null, "electron_affinity_eV": null, "mean_tensile_surface_stress_averaged_over_directions_N_per_m": 0.5, "outer_atoms_move_out_from_slab_middle_A": [{"O": -0.15}, {"O": {"least": -0.27, "greatest": -0.04}}]}, "structure": {"cell": {"a": 7.119, "c": 25.142}, "sites": [["Ca", "9b", 0.1504, 0.8496, 0], ["Ca", "9b", 0.1663, 0.8337, 0.7769], ["Ca", "9b", 0.1829, 0.8171, 0.5547], ["Si", "3a", 0, 0, 0.2239], ["Si", "3a", 0, 0, 0.4379], ["Si", "3a", 0, 0, 0.6587], ["O", "3a", 0, 0, 0.059], ["O", "3a", 0, 0, 0.1595], ["O", "3a", 0, 0, 0.3721], ["O", "3a", 0, 0, 0.5928], ["O", "3a", 0, 0, 0.8294], ["O", "3a", 0, 0, 0.945], ["O", "9b", 0.1239, 0.8761, 0.6816], ["O", "9b", 0.125, 0.875, 0.4599], ["O", "9b", 0.208, 0.792, 0.9109]], "relaxed_in": "r²SCAN", "starting_structure": "a calculated one from the Materials Project", "slab": {"atoms": 81, "thickness_A": 16.6, "surface_cell": {"a": 7.12, "b": 9.33, "gamma": 90.0}}}, "ground_state": {"method": "r²SCAN", "program": "dft", "energy_above_hull_meV_per_atom": 52, "magnetic_order": "none"}, "notes_on_the_results": {"notes": ["Once relaxed, the slab seems to have an electric field inside, which tilts its levels from one face to the other. So its levels are unreliable, and aren't given as values.", "Another cut of this face, which the learned potential puts about as low or lower, wasn't calculated to the end or failed a check.", "The remaining notes are on the crystal's structure and ground state.", "Another structure of this formula, one from the Materials Project in space group P-1, lies 36 meV per atom below the crystal."]}, "run_times": {"this_property": ["The learned potential PET-OMat, first guess at the structure, which DFT may not use (27 atoms): 10 s on 4 vCPUs (AMD EPYC).", "The learned potential PET-OMat, screening and relaxations of candidate slabs, 4 runs (at most 128 atoms): from 4.5 min (1 face) to 13 min (12 faces) on 16 vCPUs, summing to 28 min.", "r²SCAN single point, 18 runs: from 11 s (54 atoms, 18 k-points) to 11 min (162 atoms, 6 k-points, cell with vacuum) on 16 vCPUs, summing to 75 min.", "r²SCAN single point, 3 runs: from 17 s (27 atoms, 36 k-points) to 56 s (27 atoms, 45 k-points) on 4 vCPUs, summing to 1.8 min.", "r²SCAN single point, 4 runs (cell with vacuum): from 10 min (135 atoms, 40 k-points) to 28 min (162 atoms, 40 k-points) on 32 vCPUs (AMD EPYC), summing to 76 min.", "r²SCAN relaxation in a fixed cell, 4 runs (cell with vacuum): from 94 s (54 atoms, 6 k-points, 5 steps) to 1.8 h (162 atoms, 4 k-points, 38 steps) on 16 vCPUs, summing to 2.2 h.", "r²SCAN single point with band energies, 2 runs (bands at 14 k-points, cell with vacuum): 2.4 min (81 atoms, 9 k-points) and 44 min (162 atoms, 6 k-points) on 16 vCPUs (AMD EPYC).", "r²SCAN single point with band energies, 2 runs (27 atoms, bands at 1 k-point): 14 s (16 k-points) and 17 s (25 k-points) on 4 vCPUs (Intel Xeon).", "HSE06 single point, 2 runs: 40 s (27 atoms, 16 k-points) and 32 min (54 atoms, 4 k-points, cell with vacuum) on 16 vCPUs.", "Together these used 124 vCPU-hours.", "These runs were for 6 cuts of its faces together."]}}